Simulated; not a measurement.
{"formula": "In2P2O7", "space_group": "P2_1/c", "property": "phonon spectrum", "method": {"name": "harmonic phonons by finite displacements in r²SCAN", "program": "Our DFT code for the forces and phonopy 4.13 for the interpolation, with our own scripts for the force constants and sums", "known_error": "In our tests of r²SCAN, 11 of 136 crystals with a measured structure had an imaginary mode, and in 7 crystals whose lowest mode was at 20i to 73i cm⁻¹, VASP's lay within 9 cm⁻¹ of it."}, "notes": ["The LO–TO splitting is from Born charges and ε∞ found by perturbation theory in our DFT code with r²SCAN.", "The optical frequencies at Γ are without the shift of the longitudinal modes.", "The zone's boundary is listed only where a wave doubles the cell.", "A negative frequency is an imaginary one.", "Wavevectors q are in the reciprocal axes of the conventional cell.", "The remaining notes are on the crystal's structure and ground state.", "The gap in r²SCAN is typically 20 to 30% too narrow, by our tests."], "caution": "Some of these results are doubtful; see the notes after them.", "values": {"has_imaginary_modes": null, "highest_frequency_cm-1": 1254, "optical_frequencies_at_gamma_cm-1": [20, 35, 40, 41, 41, 42, 47, 48, 49, 53, 57, 61, 64, 66, 73, 76, 81, 81, 87, 91, 98, 103, 106, 118, 120, 134, 138, 141, 148, 152, 153, 157, 160, 164, 164, 165, 168, 170, 174, 189, 189, 190, 204, 219, 220, 229, 233, 234, 245, 250, 257, 258, 268, 298, 302, 310, 315, 317, 321, 332, 336, 337, 342, 348, 357, 381, 386, 388, 392, 412, 414, 419, 420, 456, 457, 457, 463, 477, 479, 488, 494, 520, 520, 520, 521, 554, 558, 558, 559, 561, 564, 567, 567, 624, 624, 625, 629, 742, 749, 750, 754, 902, 903, 913, 913, 1001, 1006, 1010, 1011, 1028, 1030, 1046, 1047, 1053, 1059, 1060, 1073, 1095, 1100, 1103, 1117, 1120, 1159, 1160, 1161, 1190, 1214, 1216, 1229], "highest_longitudinal_frequency_at_gamma_cm-1": 1254, "frequencies_at_zone_boundary_cm-1": {"q = (1/2, 0, 0)": [22, 32, 34, 38, 39, 41, 42, 47, 49, 54, 57, 60, 61, 62, 64, 68, 81, 85, 88, 90, 93, 93, 103, 104, 113, 114, 118, 124, 127, 128, 130, 137, 143, 143, 147, 150, 162, 163, 165, 173, 174, 175, 178, 179, 197, 202, 212, 216, 236, 238, 240, 250, 252, 254, 255, 262, 306, 312, 314, 316, 321, 323, 330, 330, 348, 350, 351, 353, 381, 383, 384, 390, 408, 414, 417, 419, 454, 455, 458, 460, 482, 484, 487, 487, 520, 521, 522, 535, 557, 560, 562, 562, 565, 572, 575, 578, 623, 624, 625, 636, 742, 743, 750, 754, 911, 914, 929, 932, 1004, 1007, 1011, 1011, 1032, 1034, 1046, 1051, 1051, 1059, 1064, 1075, 1093, 1098, 1098, 1115, 1129, 1137, 1173, 1190, 1199, 1212, 1219, 1229], "q = (0, 1/2, 0)": [30, 30, 37, 37, 42, 42, 45, 45, 48, 48, 53, 53, 57, 57, 61, 61, 69, 69, 76, 76, 87, 87, 109, 109, 111, 111, 124, 124, 131, 131, 137, 137, 141, 141, 154, 154, 162, 162, 166, 166, 173, 173, 192, 192, 201, 201, 218, 218, 237, 237, 249, 249, 254, 254, 264, 264, 300, 300, 316, 316, 320, 320, 334, 334, 346, 346, 351, 351, 388, 388, 389, 389, 416, 416, 417, 417, 456, 456, 462, 462, 477, 477, 491, 491, 520, 520, 520, 520, 558, 558, 558, 558, 564, 564, 567, 567, 624, 624, 627, 627, 748, 748, 752, 752, 907, 907, 908, 908, 1005, 1005, 1007, 1007, 1043, 1043, 1049, 1049, 1057, 1057, 1064, 1064, 1101, 1101, 1119, 1119, 1160, 1160, 1161, 1161, 1199, 1199, 1226, 1226], "q = (1/2, 0, 1/2)": [30, 30, 37, 37, 40, 40, 47, 47, 51, 51, 55, 55, 58, 58, 75, 75, 90, 90, 96, 96, 102, 102, 109, 109, 119, 119, 123, 123, 127, 127, 129, 129, 138, 138, 162, 162, 164, 164, 168, 168, 173, 173, 176, 176, 180, 180, 188, 188, 239, 239, 242, 242, 259, 259, 270, 270, 310, 310, 315, 315, 327, 327, 335, 335, 344, 344, 354, 354, 378, 378, 386, 386, 413, 413, 418, 418, 454, 454, 459, 459, 476, 476, 491, 491, 521, 521, 534, 534, 558, 558, 564, 564, 567, 567, 576, 576, 620, 620, 627, 627, 743, 743, 753, 753, 906, 906, 936, 936, 1003, 1003, 1011, 1011, 1032, 1032, 1047, 1047, 1055, 1055, 1070, 1070, 1093, 1093, 1120, 1120, 1133, 1133, 1156, 1156, 1205, 1205, 1238, 1238], "q = (0, 0, 1/2)": [31, 31, 36, 36, 42, 42, 46, 46, 48, 48, 55, 55, 57, 57, 64, 64, 71, 71, 85, 85, 91, 91, 97, 97, 104, 104, 110, 110, 138, 138, 149, 149, 150, 150, 163, 163, 164, 164, 171, 171, 173, 173, 185, 185, 189, 189, 205, 205, 229, 229, 257, 257, 261, 261, 271, 271, 304, 304, 310, 310, 324, 324, 331, 331, 339, 339, 354, 354, 380, 380, 389, 389, 415, 415, 422, 422, 454, 454, 463, 463, 483, 483, 487, 487, 520, 520, 522, 522, 558, 558, 560, 560, 567, 567, 570, 570, 621, 621, 626, 626, 744, 744, 755, 755, 904, 904, 912, 912, 1004, 1004, 1010, 1010, 1029, 1029, 1050, 1050, 1055, 1055, 1063, 1063, 1095, 1095, 1116, 1116, 1134, 1134, 1167, 1167, 1218, 1218, 1244, 1244], "q = (0, 1/2, 1/2)": [33, 33, 41, 41, 44, 44, 46, 46, 50, 50, 50, 50, 59, 59, 73, 73, 80, 80, 83, 83, 99, 99, 106, 106, 108, 108, 121, 121, 125, 125, 135, 135, 141, 141, 157, 157, 160, 160, 168, 168, 178, 178, 180, 180, 191, 191, 202, 202, 246, 246, 247, 247, 266, 266, 266, 266, 305, 305, 312, 312, 327, 327, 329, 329, 347, 347, 347, 347, 382, 382, 389, 389, 417, 417, 421, 421, 454, 454, 462, 462, 484, 484, 486, 486, 520, 520, 521, 521, 557, 557, 558, 558, 567, 567, 571, 571, 623, 623, 624, 624, 745, 745, 755, 755, 907, 907, 908, 908, 1004, 1004, 1007, 1007, 1043, 1043, 1050, 1050, 1053, 1053, 1058, 1058, 1097, 1097, 1117, 1117, 1134, 1134, 1167, 1167, 1218, 1218, 1241, 1241], "q = (1/2, 1/2, 0)": [33, 33, 35, 35, 39, 39, 46, 46, 50, 50, 53, 53, 59, 59, 67, 67, 71, 71, 82, 82, 94, 94, 106, 106, 109, 109, 121, 121, 130, 130, 140, 140, 151, 151, 157, 157, 162, 162, 166, 166, 172, 172, 181, 181, 204, 204, 215, 215, 231, 231, 246, 246, 255, 255, 256, 256, 307, 307, 317, 317, 318, 318, 332, 332, 350, 350, 351, 351, 383, 383, 386, 386, 411, 411, 419, 419, 456, 456, 458, 458, 483, 483, 488, 488, 521, 521, 528, 528, 556, 556, 562, 562, 568, 568, 578, 578, 622, 622, 631, 631, 742, 742, 752, 752, 913, 913, 923, 923, 1006, 1006, 1009, 1009, 1045, 1045, 1047, 1047, 1059, 1059, 1061, 1061, 1099, 1099, 1110, 1110, 1129, 1129, 1186, 1186, 1198, 1198, 1226, 1226], "q = (1/2, 1/2, 1/2)": [34, 34, 39, 39, 42, 42, 48, 48, 49, 49, 58, 58, 60, 60, 71, 71, 78, 78, 86, 86, 100, 100, 100, 100, 114, 114, 130, 130, 140, 140, 141, 141, 147, 147, 158, 158, 163, 163, 164, 164, 168, 168, 178, 178, 188, 188, 190, 190, 238, 238, 242, 242, 260, 260, 267, 267, 312, 312, 312, 312, 324, 324, 334, 334, 346, 346, 354, 354, 378, 378, 385, 385, 413, 413, 419, 419, 456, 456, 457, 457, 476, 476, 492, 492, 523, 523, 531, 531, 559, 559, 560, 560, 569, 569, 576, 576, 620, 620, 627, 627, 743, 743, 752, 752, 908, 908, 928, 928, 1003, 1003, 1010, 1010, 1044, 1044, 1046, 1046, 1058, 1058, 1064, 1064, 1097, 1097, 1121, 1121, 1130, 1130, 1157, 1157, 1206, 1206, 1237, 1237]}, "dispersion_cm-1": {"(ζ, 0, 0)": {"ζ = 0": [0, 0, 0, 20, 35, 40, 41, 41, 42, 47, 48, 49, 53, 57, 64, 66, 73, "…", 1190, 1192, 1216, 1224, 1229], "ζ = 1/4*": [20, 24, 32, 34, 38, 41, 44, 47, 48, 49, 50, 52, 55, 56, 62, "…", 1190, 1195, 1218, 1218, 1229], "ζ = 1/2": [22, 32, 34, 38, 39, 41, 42, 47, 49, 54, 57, 60, 61, 62, 64, "…", 1190, 1199, 1212, 1219, 1229]}, "(0, ζ, 0)": {"ζ = 0": [0, 0, 0, 20, 35, 40, 41, 42, 47, 48, 49, 53, 57, 61, 61, 64, 66, "…", 1163, 1190, 1214, 1216, 1229], "ζ = 1/4*": [16, 25, 31, 33, 36, 41, 41, 44, 46, 48, 49, 54, 57, 62, 62, "…", 1162, 1193, 1207, 1222, 1229], "ζ = 1/2": [30, 30, 37, 37, 42, 42, 45, 45, 48, 48, 53, 53, 57, 57, 61, 61, 69, 69, 76, 76, 87, 87, 109, 109, 111, 111, 124, 124, 131, 131, "…", 1119, 1119, 1160, 1160, 1161, 1161, 1199, 1199, 1226, 1226]}, "(0, 0, ζ)": {"ζ = 0": [0, 0, 0, 20, 35, 41, 41, 42, 43, 47, 49, 53, 57, 58, 64, 66, 73, 73, "…", 1190, 1195, 1216, 1229, 1254], "ζ = 5/24*": [-16, 19, 25, 34, 39, 39, 42, 42, 45, 47, 49, 50, 56, 60, 64, "…", 1179, 1207, 1218, 1233, 1252], "ζ = 1/4": [-12, 23, 27, 34, 39, 41, 42, 44, 46, 47, 50, 50, 56, 60, 63, "…", 1177, 1209, 1218, 1234, 1251], "ζ = 1/2": [31, 31, 36, 36, 42, 42, 46, 46, 48, 48, 55, 55, 57, 57, 64, 64, 71, 71, 85, 85, 91, 91, 97, 97, 104, 104, 110, 110, 137, 137, "…", 1116, 1116, 1134, 1134, 1167, 1167, 1218, 1218, 1244, 1244]}}, "density_of_states": {"bin_width_cm-1": 100, "percent_of_modes": [17, 18, 7, 12, 9, 9, 3, 3, 0, 3, 10, 5, 3], "percent_imaginary": "<0.1"}, "mean_frequency_cm-1": null, "zero_point_energy_meV_per_atom": null, "vibrational_entropy_J_per_K_mol_atoms": null, "isochoric_heat_capacity_J_per_K_mol_atoms": null}, "structure": {"cell": {"a": 7.539, "b": 10.484, "c": 8.503, "beta": 106.08}, "sites": [["In", "4e", 0.1678, 0.1802, 0.0634], ["In", "4e", 0.2385, 0.5996, 0.2594], ["P", "4e", 0.1324, 0.5973, 0.8265], ["P", "4e", 0.4378, 0.6372, 0.6902], ["O", "4e", 0.0113, 0.0055, 0.221], ["O", "4e", 0.0743, 0.729, 0.7517], ["O", "4e", 0.1357, 0.5911, 0.0028], ["O", "4e", 0.3144, 0.6069, 0.5213], ["O", "4e", 0.3387, 0.5704, 0.8158], ["O", "4e", 0.3711, 0.0788, 0.77], ["O", "4e", 0.4553, 0.7211, 0.2322]], "relaxed_in": "r²SCAN", "starting_structure": "a measured one from the Crystallography Open Database"}, "ground_state": {"method": "r²SCAN", "program": "our DFT code", "energy_above_hull_meV_per_atom": 40, "magnetic_order": "none"}, "notes_on_the_results": {"notes": ["The force constants are from frozen waves at 8 distinct wavevectors, on a superlattice that is at least 15 Å across. One more wave was calculated, where the interpolation was imaginary.", "It isn't settled whether any mode is imaginary. The lowest calculated mode is 12i cm⁻¹ at q = (0, 0, 1/4). That mode's stiffness is within the calculation's noise of zero. It has 53% of its kinetic energy on O, 36% on In and 11% on P. O moves furthest.", "The sums over the modes don't count as values, since they need every mode to be real, which is in doubt. With every imaginary mode taken as a real one of the same size, the sums over the zone give a mean frequency of 457 cm⁻¹, a zero-point energy of 85.0 meV per atom, and at 298 K an entropy of 21.5 and a heat capacity of 16.9 J/(K·mol of atoms). The lowest gap in the spectrum runs from 220 to 228 cm⁻¹.", "The dispersion's lines are in the reciprocal axes of the conventional cell, and run from Γ up to the wave that doubles the primitive cell. A point with * is interpolated, which is least sure for the lowest branches, and can make a real mode imaginary. At ζ = 0 the longitudinal modes have their shift for that direction. A mode with * that lies below the lowest calculated one may be the interpolation's own error. Here the interpolation may well make the lowest modes too soft. Only the lowest and the highest modes are listed, and … stands for the rest."]}, "run_times": {"this_property": ["Our DFT code, r²SCAN single point, 333 runs: from 20 s (44 atoms, 36 k-points) to 2.4 min (176 atoms, 9 k-points) on 16 vCPUs, summing to 4.7 h.", "Our DFT code, r²SCAN DFPT permittivity and Born charges with their ground state (44 atoms, 20 k-points, further k-points of its own for the field's response): 43 s on 16 vCPUs (AMD EPYC).", "phonopy, phonon spectrum and thermal properties from given force constants (44 atoms): 17 s on 4 vCPUs (AMD EPYC).", "phonopy, phonon density of states from given force constants (44 atoms): 6 s on 4 vCPUs (AMD EPYC).", "phonopy, phonon dispersion from given force constants (44 atoms): 3 s on 4 vCPUs (AMD EPYC).", "Together these used 75 vCPU-hours."]}}